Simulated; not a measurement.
{"formula": "BaLa2FeS5", "space_group": "I4/mcm", "property": "orbital make-up of the electronic states", "method": {"name": "r²SCAN, with Löwdin's projections of the states", "program": "our DFT code", "known_error": "In our tests on 61 crystals, our DFT code and VASP agreed within 0.05 eV on a centre and 1 point on a share nine times in ten, but another choice of orbitals often changes a share by 10 to 60% of itself, and typically moves a centre by 0.1 eV, or by 0.3 for an early metal's d and 0.7 for a metal's p."}, "notes": ["Our DFT code projects the states on free atoms' orbitals, made orthogonal by Löwdin's method, and our own script averages over energy, so counts and shares are approximate.", "A shell's centre is the mean energy of the middle 80% of its filled states, over all its element's atoms, and its marks are the means around their 10% and 90% points. Its count includes its share of the bonds, so a formally empty shell has one too.", "Energies are from the valence-band top, and states are counted down to −12 eV, or −17 for Ba 5p, La 5d and S 3p. A shell may have gaps between its marks, so its centre is a mean and needn't be a level. Weight in a distant band can pull a mark far out, and the centre too.", "The shares of the highest filled and the lowest empty state are means over any states that are degenerate with them. Those within 0.3 eV can differ, since a flatter band nearby can outweigh that state.", "The rest of the states lies in shells that aren't named, such as most elements' outer s, or in no orbital, as between the atoms. Most metals' empty p shells aren't projected on, so their neighbours' counts and shares take in part of that weight.", "The empty d shell of Ba is projected on for the shares, and not for the counts.", "The d shells of Ba and La are wide enough to take in part of the neighbours' states, so their weight in the filled states can be too high.", "The f shell of La is empty in the free atom, so its count is mixed in from other states, and its weight in the filled states depends much on the projection.", "r²SCAN puts the empty f levels of La too low, so their share of the lowest empty states can be too high.", "These states are calculated without spin–orbit coupling, which would split Ba 5p.", "The remaining notes are on the crystal's structure and ground state.", "r²SCAN can choose the wrong magnetic order, or give one to a crystal that really has none."], "caution": "The crystal's structure or ground state is in some doubt; see the notes after the results.", "structure": {"cell": {"a": 8.011, "c": 13.514}, "sites": [["Ba", "4a", 0, 0, 0.25], ["La", "8h", 0.1625, 0.6625, 0], ["Fe", "4b", 0, 0.5, 0.25], ["S", "4c", 0, 0, 0], ["S", "16l", 0.1487, 0.6487, 0.3624]], "relaxed_in": "r²SCAN", "starting_structure": "a calculated one from the Materials Project"}, "values": {"filled_shells": {"Ba 5p": {"electrons_per_atom": 6.0, "centre_eV": -13.62, "lower_mark_eV": -14.1, "upper_mark_eV": -12.7}, "La 5d": {"electrons_per_atom": 1.8, "centre_eV": null, "lower_mark_eV": null, "upper_mark_eV": -1.8}, "La 4f": {"electrons_per_atom": 0.2, "centre_eV": -2.6, "lower_mark_eV": -4.2, "upper_mark_eV": -1.2}, "Fe 3d": {"electrons_per_atom": 6.3, "centre_eV": -3.74, "lower_mark_eV": -5.3, "upper_mark_eV": -0.8}, "S 3p": {"electrons_per_atom": 4.8, "centre_eV": -3.38, "lower_mark_eV": -5.0, "upper_mark_eV": -1.8}}, "shares_within_0.3_eV_of_the_valence_band_top_percent": {"Fe 3d": 68, "La 5d": 13, "S 3p": 8, "La 4f": 3, "Ba 5d": 2, "the rest": 6}, "shares_within_0.3_eV_of_the_conduction_band_bottom_percent": {"Fe 3d": 74, "S 3p": 14, "La 4f": 3, "La 5d": 2, "Ba 5d": 2, "the rest": 4}, "shares_of_the_highest_filled_state_percent": {"Fe 3d": 75, "S 3p": 9, "La 5d": 4, "La 4f": 3, "Ba 5d": 1, "the rest": 7}, "shares_of_the_lowest_empty_state_percent": {"Fe 3d": 79, "S 3p": 9, "La 5d": 3, "Ba 5d": 3, "La 4f": 2, "the rest": 3}}, "ground_state": {"method": "r²SCAN", "program": "our DFT code", "energy_above_hull_meV_per_atom": 1, "magnetic_order": "antiferromagnetic"}, "notes_on_the_results": {"notes": ["Part of La 5d lies far down, among the s bands, which pull its lower mark down to −12.8 eV, and can pull its centre too, which comes out at −4.59 eV, so neither is given as a value.", "The highest energy at which Ba 5p holds most of the states is −13.62 eV, with no empty range between that and the next filled states.", "The remaining notes are on the crystal's structure and ground state.", "Calculated moments can open a gap as narrow as this crystal's in one that is really a metal, as r²SCAN's do in TaSe₂, though a real gap may also be wider."]}, "run_times": {"this_property": ["Our DFT code, r²SCAN single point with density of states, 2 runs (36 atoms, 48 k-points, 245-point k-mesh for the density of states, spin-polarised): 98 s to 2.8 min each on 16 vCPUs (AMD EPYC).", "Of these, the runs added for the analysis of the shells used 26 vCPU-minutes.", "Of these, the runs added for the analysis of the band edges used 45 vCPU-minutes."]}}